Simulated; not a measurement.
{"fragment": "CH3N(CH2)CCHN(CH2)CH2", "formula": "C6H10N2", "face": "δ-Ni₂Si(100)", "about": "Part of a network of reactions for the thermal atomic layer deposition of Ni2Si on itself. The slab was cut from the crystal at rev-vdW-DF2's lattice (a = 5.016, b = 3.715, c = 7.040 Å), and is 6.9 Å thick, with its lowest 44% of atoms held and Ni outermost. In rev-vdW-DF2 it had the lowest surface energy, by only 1 to 3%, of 57 endings of 9 low-index faces that aren't polar, each in its smallest cell, at chemical potentials midway between those of the film's equilibria with its two neighbouring solids. In rev-vdW-DF2's tests of this slab with Cl, CO and an adatom, a finer k-mesh than the energies' moved an energy of adsorption by up to 0.007 eV (0.5%), a wider cell (where the site was the same) by 0.009 eV (0.7%), and more held layers by 0.07 eV (5.0%), where the percentages are of those energies' mean size. The film is taken to be this form of the crystal, though it may grow in another, or be amorphous.", "method": "Plane-wave PAW DFT. rev-vdW-DF2 made the structures and vibrations, from starts that learned potentials proposed, and r²SCAN+rVV10, optB88-vdW and RPBE are single points on those structures. optB88-vdW is close kin to rev-vdW-DF2, so their agreement shows little, and RPBE has no dispersion, so it binds large fragments too weakly. A star marks what is adsorbed. Each fragment is alone in its cell on a clean face, where a film that grows is crowded and rough. Energies are electronic, with no zero-point energy unless they say so. The slab is Ni48Si24, with its lowest 32 atoms held, in a cell of 1.05 nm² by 25 Å, with a dipole correction. Its k-mesh is 2×2 shifted for structures and 3×3 for energies, which are extrapolated from a Gaussian smearing of 0.2 eV. Each energy had a search for lower electronic states. rev-vdW-DF2's also tested for a magnet, and the other methods have spin only where it found one. Free molecules and solids were relaxed in rev-vdW-DF2 too, in cells and meshes of their own, and each method has one cutoff for them and the slab. Atoms count as bonded within 1.22 times the sum of their covalent radii plus 0.1 Å, and hollows of different stacking aren't told apart. Wavenumbers are with the slab held still, so by the reduced mass the stretch of a bond to one of its atoms is too low, by up to about half where that atom is much the lighter.", "search": "The learned potential PET-MAD relaxed 112 starts, which were made by docking it at random sites. It then tried 96 changes to the lowest. Another learned potential relaxed 144 more starts. DFT relaxed 5 of the proposed structures.", "known_errors": ["Against 9 binding energies of H, O and small molecules on Ru, Rh and Ir, derived from measurements, the mean absolute error was 0.33 eV (29% of the mean size) in rev-vdW-DF2, 0.49 (43%) in r²SCAN+rVV10, 0.33 (29%) in optB88-vdW and 0.29 (25%) in RPBE. In rev-vdW-DF2, all of them were too strong. RPBE's error is mostly that of NH₃ and two alkanes, which it binds too weakly or not at all. In rev-vdW-DF2, 7 differences between them of over 0.2 eV (0.61 on average) were 25% off, and 100% had the right sign. So rev-vdW-DF2 missed our pass mark (0.2 eV and 25%, with differences under 50% off and 85% right in sign). Trends between faces are barely tested. No measured case had a halogen, a precursor or a large ligand, or was on Mo or a compound.", "A random 75 early fragments were searched again, about three times as hard and from another seed. In rev-vdW-DF2 that found a state over 0.1 eV lower (3% of a mean formation energy) in 6 of them, by at most 0.8 eV. The larger ones among them had had about 50 to 65 starts on PET-MAD, where later ones have 112."], "first_starts_that_became_something_else_on_PET-MAD": {"cyclo[CH2CH2N(CHCN(CH2)(CH3))]*": 2, "cyclo[CH(CN(CH2)(CH3))CH2N(CH2)]*": 1, "CH3N(CH2)CCHCH2NCH2*": 1, "cyclo[CCHN(CH2)CH2CH2N(CH3)]*": 1, "others": 1}, "formation_energy_eV": {"reaction": "6 CH4(g) + 2 NH3(g) → CH3N(CH2)CCHN(CH2)CH2* + 10 H2(g)", "rev-vdW-DF2": 6.87, "r²SCAN+rVV10": 7.73, "optB88-vdW": 6.88, "RPBE": 9.88, "range": "3.01 eV, 38% of their mean size (0.86 eV without RPBE)", "signs": "agree"}, "in_rev-vdW-DF2": {"bonded": "C to 1 Ni (×4); C to 2 Ni", "bonds_to_the_slab_Å": {"C1–Ni(s)": [2.02], "C9–Ni(s)": [1.91, 2.32], "C10–Ni(s)": [2.17], "C13–Ni(s)": [2.01], "C16–Ni(s)": [2.03]}, "own_bonds_Å": {"C1–N4": 1.43, "N4–C5": 1.46, "N4–C9": 1.36, "C9–C10": 1.44, "C10–N12": 1.4, "N12–C13": 1.41, "N12–C16": 1.43}, "bader_charge_e": -0.45, "bader_charges_e": {"C1": 0.19, "N4": -1.08, "C5": 0.32, "C9": 0.23, "C10": 0.27, "N12": -1.08, "C13": 0.21, "C16": 0.19}, "work_function_eV": {"clean": 4.95, "with_it": 3.92}, "d_band_centre_of_the_bonded_atoms_when_clean_eV": -1.45, "largest_move_of_a_slab_atom_Å": 0.47, "wavenumbers_cm-1": "71 88 118 130 142 189 262 302 323 349 365 408 434 469 492 504 540 568 597 632 694 701 836 851 896 935 976 1053 1073 1079 1095 1110 1169 1222 1258 1320 1333 1369 1379 1384 1408 1428 1438 1445 2884 2885 2953 2954 3005 3024 3038 3038 3052 3081", "poses_and_their_eV_above_it_on_the_structures_mesh": [["C to 1 Ni (×4); C to 2 Ni", 0.0], ["C to 1 Si; C to 1 Ni (×4)", 0.09], ["C to 1 Si; C to 1 Ni (×3); C to 2 Ni", 0.1], ["C to 1 Ni and 1 Si; C to 1 Ni (×3)", 0.19]], "structure_Å": "C1 0.00 0.00 1.82; H2 -1.03 -0.37 1.83; H3 0.64 -0.52 2.54; N4 -0.01 1.40 2.10; C5 1.18 1.95 2.75; H6 1.64 1.19 3.38; H7 0.91 2.82 3.37; H8 1.91 2.27 1.98; C9 -0.94 2.21 1.50; C10 -0.96 3.63 1.72; H11 -0.14 4.18 2.20; N12 -2.17 4.34 1.81; C13 -3.43 3.71 1.75; H14 -4.19 4.34 2.25; H15 -3.41 2.68 2.10; C16 -2.15 5.74 1.54; H17 -1.14 6.14 1.71; H18 -2.90 6.27 2.14; Ni(s) 0.70 -0.74 0.07; Ni(s) -0.23 3.47 -0.31; Ni(s) -1.95 1.65 -0.02; Ni(s) -4.45 4.08 0.06; Ni(s) -2.78 6.04 -0.37"}, "run_times": ["a search for a fragment's poses with the learned potential PET-MAD (90 atoms): 701 s on 16 vCPUs (AMD EPYC).", "relaxations with a learned potential, and not DFT (90 atoms): 24 s on one shared H100.", "rev-vdW-DF2 relaxation of a slab, 6 runs (72 to 90 atoms): 23 to 209 s each on 16 vCPUs (AMD EPYC).", "rev-vdW-DF2 single point on a slab, with a search for lower electronic states, 4 runs (72 to 90 atoms): 17 to 1,040 s each on 16 vCPUs (AMD EPYC, Intel Xeon).", "r²SCAN+rVV10 single point on a slab, with a search for lower electronic states, 2 runs (72 to 90 atoms): 100 to 145 s each on 16 vCPUs (AMD EPYC).", "optB88-vdW single point on a slab, with a search for lower electronic states, 2 runs (72 to 90 atoms): 37 to 68 s each on 16 vCPUs (AMD EPYC, Intel Xeon).", "RPBE single point on a slab, with a search for lower electronic states, 2 runs (72 to 90 atoms): 30 to 106 s each on 16 vCPUs (AMD EPYC, Intel Xeon).", "rev-vdW-DF2 force constants of an adsorbate by finite differences in the DFT code, 3 runs (90 atoms): 505 to 776 s each on 16 vCPUs (AMD EPYC, Intel Xeon)."]}